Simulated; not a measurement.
{"formula": "AgCuZrSe3", "space_group": "Cmcm", "property": "relaxed structure and formation energy", "method": {"name": "r²SCAN", "program": "dft", "known_error": "On compounds other than oxides and halides in our tests, it missed measured formation enthalpies by 0.06 eV per atom and volumes by 1.6% on average. Its competing phases and elements may have used any of our builds. Put on one zero, their energies agreed within 0.13 meV per atom in nine of ten, but about one magnetic run in fifty ended in another state."}, "notes": ["A learned potential took the relaxation's first steps, and DFT finished it. No distortion of lower symmetry was looked for, except any that an order of spins or orbitals brings, so the crystal may be unstable against one.", "The hull is built from a list of measured and predicted phases of these elements, in the same method. Most of those were relaxed by a learned potential and then loosely by DFT, which in a few left the potential's cell as it was.", "In our tests the cohesive energies of 22 transition metals missed by 0.4 eV per atom on average, and a compound carries its elements' errors in proportion.", "A label such as Se1 counts that element's sites, in the structure's order.", "Our list of phases has no other structure of this formula, so none was compared.", "r²SCAN puts Cu's and Ag's filled d levels too high, so such a compound's gap is typically 0.6 to 1.1 eV too narrow, and can close."], "caution": "Some of these results are doubtful; see the notes after them.", "structure": {"cell": {"a": 3.8, "b": 12.958, "c": 10.187}, "sites": [["Ag", "4c", 0, 0.2264, 0.25], ["Cu", "4c", 0, 0.532, 0.25], ["Zr", "4a", 0, 0, 0], ["Se", "4c", 0, 0.911, 0.25], ["Se", "8f", 0, 0.36, 0.5585]], "relaxed_in": "r²SCAN", "before_relaxation": {"source": "a calculated one from the Open Quantum Materials Database", "space_group": "Cmcm", "cell": {"a": 3.821, "b": 13.084, "c": 10.174}, "sites": [["Ag", "4c", 0, 0.2122, 0.25], ["Cu", "4c", 0, 0.5307, 0.25], ["Zr", "4a", 0, 0, 0], ["Se", "4c", 0, 0.9099, 0.25], ["Se", "8f", 0, 0.3588, 0.5553]]}}, "values": {"formation_energy_eV_per_atom": -0.824, "energy_above_hull_meV_per_atom": 47, "cohesive_energy_eV_per_atom": 4.16, "band_gap_eV": 0.39, "gap_is_direct": false, "least_direct_gap_eV": 0.43, "density_g_per_cm3": 6.61, "volume_Å3_per_atom": 20.9, "magnetic_order": "none", "dimensions_of_bonding": 3, "is_polar": false, "nearest_neighbours_Å": {"Cu–Se": 2.4, "Zr–Se": 2.69, "Ag–Se": 2.94}, "neighbours": {"Ag": "6 Se (4 at 2.94 and 2 at 3.05 Å) and 2 Cu at 3.16 Å [AgSe₆ trigonal prism; 2 more Se at 3.59 Å]", "Cu": "4 Se (2 at 2.40 and 2 at 2.46 Å), 2 Ag at 3.16 Å and 4 Zr at 3.20 Å [CuSe₄ tetrahedron, angles 101 to 112°]", "Zr": "6 Se (4 at 2.69 and 2 at 2.80 Å) and 4 Cu at 3.20 Å [ZrSe₆ octahedron, angles 86 to 94°]", "Se1": "2 Cu at 2.46 Å (101° apart), 2 Zr at 2.80 Å and 2 Ag at 3.05 Å", "Se2": "1 Cu at 2.40 Å, 2 Zr at 2.69 Å and 2 Ag at 2.94 Å"}, "shortest_distances_of_other_pairs_Å": {"Ag–Ag": 3.8, "Cu–Cu": 3.8, "Zr–Zr": 3.8, "Ag–Zr": 3.89}, "lowest_mixture_of_other_formulas": [{"formula": "Cu2ZrSe3", "space_group": "C2/m", "share_of_atoms": 0.5, "formation_energy_eV_per_atom": -0.888, "structure_is_by_analogy": true}, {"formula": "Ag2Se", "space_group": "P2_12_12_1", "share_of_atoms": 0.25, "formation_energy_eV_per_atom": -0.132, "structure_is_from": "the Materials Project"}, {"formula": "ZrSe2", "space_group": "P-3m1", "share_of_atoms": 0.25, "formation_energy_eV_per_atom": -1.577, "structure_is_from": "the Materials Project"}], "energy_above_that_mixture_meV_per_atom": 47}, "notes_on_the_results": {"notes": ["With a gap as narrow as this crystal's, r²SCAN can put the wrong valley lowest, as it does in Ge.", "Through its 6 Se, Ag shares faces with 2 Ag, edges with 3 Cu and 2 Zr, and corners with 2 Cu and 8 Zr. Through its 4 Se, Cu shares edges with 3 Ag and 4 Zr, and corners with 2 Ag and 2 Cu (Cu–Se–Cu 101°). Through its 6 Se, Zr shares edges with 2 Ag, 4 Cu and 2 Zr, and corners with 8 Ag and 2 Zr (Zr–Se–Zr 131°).", "The formation energy is relative to fcc Ag, fcc Cu, ω-Zr (lower in r²SCAN than its usual form) and trigonal Se.", "No moments survive from a start with parallel spins.", "The band gap is indirect, from the zone-boundary point k = (0, 1, 0) to Γ. The least direct gap lies at Γ. Here k is in the reciprocal axes of the conventional cell."]}, "run_times": {"relaxation_and_ground_state": ["The learned potential PET-MAD, first guess at the structure, which DFT may not use (12 atoms): 15 s on 4 vCPUs (AMD EPYC).", "r²SCAN single point, 5 runs (12 atoms): from 12 s (81 k-points, light settings) to 27 s (160 k-points) on 4 vCPUs, summing to 1.8 min.", "r²SCAN relaxation (12 atoms, 96 k-points, 8 steps): 16 s on 16 vCPUs (AMD EPYC).", "r²SCAN single point with band energies (12 atoms, 96 k-points, bands at 118 k-points): 14 s on 16 vCPUs (AMD EPYC).", "r²SCAN single point with band energies (12 atoms, 96 k-points, bands at 32 k-points): 23 s on 4 vCPUs (AMD EPYC).", "Together these used 18 vCPU-minutes."]}}